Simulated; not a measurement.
{"formula": "Ca2BiFeO6", "space_group": "C2/m", "property": "magnetocrystalline anisotropy and orbital moments", "method": {"name": "r²SCAN with spin–orbit coupling, in the projected form, by second variation", "program": "dft", "known_error": "On insulators with first-row d³ or high-spin d⁵ ions in our tests, it missed the measured anisotropy by up to 0.35 meV per magnetic atom. On eight of those in the DFT code, second variation missed by up to 0.13 meV, which was half of that crystal's measured value, and gave the wrong sign for one with a tiny anisotropy. r²SCAN has no unique form for spins that can tilt. On 60 random magnets with small cells, in the DFT code but with older PAW data and coarser k-meshes, the spin–orbit part in its multicollinear form, which we trust less, differed from the projected form's by a median of 21%, and had the other sign for 6. In the projected form, second variation came within 10% of self-consistent runs for 56 of the 58 of those that had both."}, "notes": ["These values belong to the calculated collinear order, which may well not be the real one, and another order would have others.", "In the calculated order, spins are opposed in half of the Fe–Fe pairs at 5.58 Å and in all at 5.62 Å. The real crystal's pattern can be another.", "With so heavy an element, second variation can be a third off a self-consistent result.", "The anisotropy is for 0 K, and includes the dipolar energy. We haven't tested the orbital moments against measurements.", "An element's sites are numbered as they come in the structure.", "The remaining notes are on the crystal's structure and ground state.", "In our tests on oxides, the gap in r²SCAN with a U missed measured ones by 0.5 eV on average, and was about as often too wide as too narrow.", "r²SCAN+U can choose the wrong magnetic order, or give one to a crystal that really has none."], "caution": "Some of these results are doubtful; see the notes after them.", "structure": {"cell": {"a": 9.647, "b": 5.623, "c": 5.609, "beta": 124.72}, "sites": [["Ca", "4i", 0.2482, 0, 0.7254], ["Bi", "2a", 0, 0, 0], ["Fe", "2d", 0, 0.5, 0.5], ["O", "4i", 0.255, 0, 0.1455], ["O", "8j", 0.0616, 0.255, 0.3178]], "relaxed_in": "r²SCAN+U (U = 2.5 eV on Fe)", "starting_structure": "a calculated one from the Alexandria database"}, "values": {"anisotropy_constant_MJ_per_m3": 0.2, "anisotropy_energy_meV_per_magnetic_atom": 0.15, "easy_axis": "[1 −0.05 0.67]", "hard_axis": "[0.16 1 1]", "direction_is_clear_of_the_known_error": false, "orbital_moments_μB": {"spins along [1 −0.05 0.67]": {"Fe": 0.014}, "spins along [0.12 −0.78 1]": {"Fe": 0.014}}}, "ground_state": {"method": "r²SCAN+U", "program": "dft", "energy_above_hull_meV_per_atom": 19, "magnetic_order": "antiferromagnetic"}, "notes_on_the_results": {"notes": ["Spin–orbit coupling is added to the collinear state by second variation. In r²SCAN the spin moments within atomic spheres are Fe ±3.83; O1 ±0.08; O2 ±0.08 and ±0.04 μB. This calculation leaves out the U, so its moments and gap differ from the ground state's. Without spin–orbit coupling, and on a rough k-mesh, the gap is about 0.7 eV.", "The easiest direction comes out as [1 −0.05 0.67]. Spins along [0.12 −0.78 1] cost 0.153 meV per magnetic atom more, and along [0.16 1 1], the hardest, 0.681. The barrier between the first two is K = 0.196 MJ/m³. In our tests on insulators semilocal functionals have missed by as much as this K, so which direction is easiest is in some doubt. The order has less symmetry than the crystal, and this is for the domain whose spins are reversed by the shortest step along [1 −1 0] and kept by that along [110].", "In meV per magnetic atom, the energy along [0.12 −0.78 1] less that along [1 −0.05 0.67] is made of +0.156 from spin–orbit coupling in second variation and −0.003 from the dipolar fields between the atoms (without a sample's shape). Half the change in each element's spin–orbit energy is Ca +0.000, Bi +0.119, Fe +0.028, O +0.003. That splits what two elements cause together equally between them, and would add up to the first part if second order were exact.", "Orbital moments are means over a site's atoms, projected on orthogonalised (Löwdin) atomic orbitals, in second variation, and positive where parallel to the atom's spin.", "The dipolar part is summed over the spin density of the run without spin–orbit coupling. It leaves out each atom's field on itself, taking an atom to be all the points that lie nearest to it.", "In its projected form, r²SCAN sees the spin density only along the direction that is being tested, so a tilt of the spins away from that direction has no exchange field.", "The finest k-mesh has 512 points, with a smearing of 0.05 eV. The directions are compared by their free energies at that smearing. The PAW data and the cutoff, of 594 eV, are the defaults of the DFT code."]}, "run_times": {"this_property": ["r²SCAN single point, 2 runs (20 atoms, spin-polarised): 18 s (32 k-points) and 24 s (64 k-points) on 4 vCPUs (Intel Xeon).", "NumPy and SciPy, dipolar sum over the spin density: 10 s on 4 vCPUs (Intel Xeon).", "r²SCAN single point with force-theorem magnetic anisotropy, continued from the converged state, 2 runs (20 atoms, 64 k-points, spin-polarised): 2.6 min and 9.7 min (512-point k-mesh for the non-self-consistent bands) on 4 vCPUs (Intel Xeon).", "Together these used 52 vCPU-minutes."]}}